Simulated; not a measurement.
{"subject": "Segregation of Cu in place of Al to the coincidence interface of Al3Sc(111) with Ti-terminated TiN(111)", "series": ["Guests in place of Al at the coincidence interface of Al3Sc(111) with Ti-terminated TiN(111), in which the guest changes", "Cu in place of Al at the interfaces of Al3Sc (L12), in which the other material or the faces that meet changes"], "method": "Plane-wave PAW r²SCAN, at a cutoff of 510 eV, with no spin–orbit coupling, zero-point energy or entropy. The periodic cell has 156 sites and one guest for every 0.87 nm² of the interface, 10.0 Å from its images. Its size is fixed, and its second interface, whose atoms are held, is 14.3 Å away across the Al3Sc. The learned potential PET-MAD proposed forms at the interface from 24 starts. r²SCAN relaxed 2 of those forms, mostly the likeliest to be lowest. The perfect crystal, in a cell of 108 sites, was searched likewise. Throughout, the perfect crystal included, the guest replaces one Al atom. It may prefer another sort of site, which isn't compared here. A guest beside a vacancy wasn't tried, and a large one may lie lower there. Nor was it tried on the sites of the TiN or inside that, where it may lie lower. Relaxations ran to 0.015 eV/Å, looser than the program's default, on 4 k-points with a Gaussian smearing of 0.25 eV. Each energy is a single point on 28 k-points, at a smearing of 0.15 eV, with a search for lower electronic states, extrapolated to no smearing. In those the program solves a few k-points and interpolates to the rest, which isn't its default, and the search's trials take a coarser mesh. The other cells' meshes are about as dense. The other methods are such single points on r²SCAN's lowest structures, scaled to their own volume of Al3Sc: PBEsol (480 eV, lengths × 0.9961) and RPBE (480 eV, lengths × 1.0128). Neighbours are an element's atoms up to 1.25 times as far as its nearest. A Bader charge is left out where the program warned that the basins are ill-defined. A segregation energy is a form's energy less that of the guest's lowest form in the perfect crystal, so a negative one means that the interface binds it. Whether the guest would dissolve or precipitate isn't tested.", "known_errors": "In our tests on 6 cases at interfaces, twice the area moved the lowest segregation energy by 0.04 eV on average (8% of the mean size, and at most 0.11 eV), and the change in the work of separation by 0.07 eV on average (8% of the mean size, and at most 0.18 eV). Harder searches on other potentials found a form over 0.05 eV lower, in the bulk or at the interface, in none of 20 random cases, and on the faces in 4 of 20. None of those tests had a compound wire or SiO2. ", "lab_check": "Too few measurements could be compared to pass or fail our segregation energies at interfaces. Against the only one, a loosely measured enthalpy at Al's interface with Al₂O₃, r²SCAN bound the guest too weakly, by 57% of the measured size.", "clean_interface": {"method": "r²SCAN", "surface_cells_of_wire_and_partner": [1, 4], "angle_between_their_shortest_lattice_vectors_deg": 0.0, "wire_strain_percent": 0, "partner_principal_strains_percent": [-3.4, -3.4], "wire_thickness_A": 14.3, "partner_thickness_A": 9.7, "wire_atoms_in_a_full_layer": 12, "wire_atoms_added_at_the_interface": 0, "wires_outer_layers": [{"atoms": 12, "spacing_from_the_partners_first_layer_A": 2.33}], "pairs_across_the_interface": {"Al-N": {"shortest_A": 3.82}, "Al-Ti": {"shortest_A": 2.82, "within_3.37_A": {"pairs_per_nm2": 31.1, "mean_A": 2.82}}, "Sc-N": {"shortest_A": 4.02}, "Sc-Ti": {"shortest_A": 3.0, "within_3.96_A": {"pairs_per_nm2": 10.4, "mean_A": 3.0}}}, "work_of_separation_J_m2": 3.97, "work_of_parting_one_layer_within_the_wire_J_m2": 2.72, "found_by": "learned potentials' searches over translations and the number of the wire's formula units, with the lowest forms relaxed in r²SCAN. The orientation and termination were chosen, and the interface was kept sharp."}, "in_the_perfect_crystal": [{"form": "in place of Al", "r²SCAN": {"site_without_the_guest": {"neighbours": "4 Sc at a mean 2.89 Å and 8 Al at a mean 2.89 Å", "Voronoi_volume_A3": 17.1}, "guest_to_neighbours_A": {"Al": [2.82, 2.82, 2.82, 2.82, 2.82, 2.82, 2.82, 2.82], "Sc": [2.92, 2.92, 2.92, 2.92]}, "guest_Voronoi_volume_A3": 16.4, "largest_move_of_the_host_A": 0.07, "guest_Bader_charge_e": -0.93}}], "at_the_interface": [{"form": "in place of Al, 3.6 Å from the plane", "such_places_per_nm2": 10.37, "r²SCAN": {"site_without_the_guest": {"neighbours": "4 Sc at a mean 2.87 Å and 8 Al at a mean 2.91 Å", "Voronoi_volume_A3": 17.2}, "guest_to_neighbours_A": {"Al": [2.76, 2.76, 2.85, 2.85, 2.87, 2.88, 2.9, 2.9], "Sc": [2.82, 2.92, 2.92, 2.92]}, "guest_Voronoi_volume_A3": 16.6, "largest_move_of_the_host_A": 0.09, "segregation_energy_eV": 0.21}}, {"form": "in place of Al, 1.1 Å from the plane", "such_places_per_nm2": 10.37, "r²SCAN": {"site_without_the_guest": {"neighbours": "6 Al at a mean 2.91 Å, 3 Ti at a mean 2.82 Å, 3 Sc at a mean 2.93 Å and 3 N at a mean 3.84 Å", "Voronoi_volume_A3": 17.1}, "guest_to_neighbours_A": {"Al": [2.7, 2.7, 2.82, 2.83, 2.95, 2.95], "Ti": [2.86, 2.86, 2.88], "Sc": [2.89, 2.89, 2.98]}, "guest_Voronoi_volume_A3": 16.5, "largest_move_of_the_host_A": 0.08, "segregation_energy_eV": 0.53}}], "lowest_form": {"segregation_energy_eV": {"r²SCAN": 0.21, "PBEsol": 0.22, "RPBE": 0.21}, "agreement": "The methods agree on the sign. In r²SCAN, PBEsol and RPBE the guest prefers the bulk. They span 0.01 eV, or 5% of the largest."}, "cohesion": {"method": "The cell is parted between its two materials by 13 Å of vacuum, with a dipole correction, and relaxed. The change in the work of separation is the guest's energy on the faces less that in its lowest form at the interface (Rice and Wang's measure), so a positive one strengthens it and a negative one embrittles it. This is ideal brittle parting, with no plasticity, and it matters only as far as the guest gathers there. r²SCAN relaxed 2 of the potential's forms on the faces. The two materials stay joined at the cell's second interface.", "lab_check": "This sort missed its lab check, of the sign of a guest's effect on adhesion. With the guest in the lowest form that counted on either face, r²SCAN (in some cases r²SCAN+rVV10) had the right sign in 12 of 13 cases where it lowers a measured adhesion, and in 6 of 11 where it raises one (3 of 11 before we found values on oxides' faces unsound, and stopped counting them). With the guest kept on the wire's face those were 9 of 13 and 9 of 11. Most of the measurements are loose, and a bare face can be far more reactive than a real one.", "doubts": ["Some of these results are doubtful; see the notes after them."], "with_the_guest_on_the_face_of_the_wire": {"form": "in place of Al, 2.5 Å beneath the outermost plane of the face of Al3Sc", "r²SCAN": {"site_without_the_guest": {"neighbours": "8 Al at a mean 2.92 Å and 4 Sc at a mean 2.88 Å", "Voronoi_volume_A3": 17.3}, "guest_to_neighbours_A": {"Al": [2.79, 2.79, 2.83, 2.84, 2.86, 2.87, 2.88, 2.89], "Sc": [2.89, 2.91, 2.92, 2.93]}, "guest_Voronoi_volume_A3": 16.6, "largest_move_of_the_host_A": 0.13, "guest_Bader_charge_e": -0.94, "change_in_work_function_eV": -0.02, "segregation_energy_eV": 0.47}, "change_in_work_of_separation_eV_per_guest": {"r²SCAN": 0.27, "PBEsol": 0.24, "RPBE": 0.26}, "at_this_coverage": {"r²SCAN": {"J_m2": 0.05, "percent_of_the_clean_work": 1.3}}, "agreement": "The methods agree on the sign. In r²SCAN, PBEsol and RPBE it raises the work of this parting, which may not be the easiest. They span 0.03 eV, or 11% of the largest."}, "with_the_guest_on_the_face_of_the_other_material": "No form there counted, so there's no value, though that parting may be the easier one.", "notes_on_the_results": {"doubts": ["In r²SCAN, PBEsol and RPBE, on the faces, the cell without the guest is magnetic, and the guest can change its moments.", "The clean Al3Sc parts more easily within itself, so this isn't where the joint would break, and its own atoms may also gain by staying on the other face."]}}, "structure": {"about": "The lowest form at the interface, relaxed in r²SCAN, in Å, from the guest outwards. The interface is normal to z.", "cell": [[8.669, 5.005, 0.0], [-8.669, 5.005, 0.0], [0.0, 0.0, 23.978]], "atoms": "Cu 0.00 0.00 0.00; Al 1.38 -2.39 0.00; Al 2.76 0.00 0.00; Sc -1.46 0.84 2.26; Al -0.02 1.64 -2.32; Al -1.43 -0.81 -2.33; Al -2.87 0.00 -0.02; Al -1.44 2.49 -0.02; Al 0.02 -1.61 2.41; Al 1.41 0.79 2.41; Sc 1.44 -0.83 -2.40; Sc -1.48 -2.51 0.00; Sc 1.44 2.55 0.00; Al 2.86 1.68 -2.38; Al -0.03 -3.32 -2.38; Al 2.83 -1.63 2.45; Al -2.92 1.69 -2.39; Al -2.95 -1.63 2.44; Al -0.07 3.37 2.44; Ti -0.01 0.01 4.73; Sc 1.42 -4.15 2.25; Sc 4.31 0.85 2.25; Sc 4.31 -2.48 0.00; Al 4.31 -0.83 -2.39; Al 2.87 -3.32 -2.38; Al -4.36 -2.46 -0.01; Al 1.43 4.17 -2.39; Al -2.90 -3.32 -2.39; Sc -4.35 -0.82 -2.36; Al 1.43 0.85 -4.74; Al -0.02 -1.66 -4.74; Sc -1.46 0.84 -4.75; Al -4.35 0.80 2.45; Ti -1.46 -2.49 4.67; Ti 1.43 2.51 4.67; Ti 2.86 0.01 4.74; Ti 1.43 -2.48 4.74; Ti -2.91 0.01 4.74; Ti -1.46 2.52 4.74; Al 5.77 -0.01 -0.02; Al -5.77 0.01 -0.02; Al -0.01 3.34 -4.74; Al -2.90 -1.66 -4.74; Al 2.88 -1.67 -4.75; N 1.43 -0.82 5.91; N -1.46 -0.83 5.90; N -0.01 1.68 5.90; Al -5.75 -1.63 2.45; Al 2.87 3.34 -4.75; Al -1.46 -4.16 -4.75; Sc 4.32 0.84 -4.76; Sc 1.43 -4.16 -4.76; Al -4.35 0.85 -4.75; Al 5.80 -1.63 2.45; N -0.03 -3.32 5.90; N 2.86 1.68 5.90; N -2.92 1.68 5.91; Ti 4.32 -2.49 4.68; Ti -4.35 -2.48 4.74; Al -0.03 0.02 -7.12; Ti 1.43 0.84 7.13; Ti -0.02 -1.66 7.13; Ti -1.46 0.84 7.13; N 4.32 -0.83 5.90; N 2.88 -3.32 5.90; N -2.90 -3.32 5.90; N 1.43 4.17 5.90; N -4.35 -0.82 5.91; Ti 5.77 0.01 4.74; Ti -5.79 0.01 4.74; Sc 7.21 -0.83 -2.36; Al 7.20 0.79 2.45; Al 5.76 -1.66 -4.75; Al -1.46 2.49 -7.12; Al -2.89 0.02 -7.12; Al 2.89 0.02 -7.12; Al 1.43 -2.52 -7.12; Sc 1.43 2.51 -7.13; Sc -1.46 -2.50 -7.13; Ti 2.87 -1.66 7.14; Ti -0.02 3.35 7.14; Ti -2.91 -1.66 7.14; Ti 4.32 0.84 7.13; Ti 1.43 -4.16 7.13; Ti -4.35 0.84 7.14; N -0.02 0.01 8.41; Al 8.63 0.00 -0.02; Al 4.32 2.49 -7.12; Al 0.00 -4.99 -7.12; Sc 4.32 -2.50 -7.14; N 2.87 0.01 8.41; N 1.43 -2.49 8.41; N 1.43 2.51 8.41; N -1.46 -2.49 8.41; N -1.46 2.51 8.41; N -2.91 0.01 8.41; Al 5.75 0.02 -7.12; Al -5.81 0.02 -7.12; Ti 5.76 -1.66 7.14; Ti -5.80 -1.66 7.14; N 7.21 -0.82 5.91; Sc 1.43 -0.83 -9.40; Al -0.06 1.65 -9.59; Al -1.46 -0.77 -9.59; N 4.32 -2.49 8.42; N 4.32 2.51 8.41; Ti 1.43 -0.82 9.69; Ti -0.02 1.68 9.69; Ti -1.46 -0.82 9.69; Ti 8.64 0.01 4.74; Al -2.86 1.65 -9.59; Al 2.92 1.65 -9.59; Al 0.03 -3.35 -9.59; Ti 7.21 0.84 7.14; N 5.76 0.01 8.41; N -5.80 0.01 8.41; Ti -0.02 -3.33 9.69; Ti 2.87 1.68 9.69; Ti -2.91 1.68 9.69; Sc -4.35 -0.83 -9.40; Al 4.32 -0.77 -9.59; Al 2.83 -3.35 -9.59; Ti 2.87 -3.33 9.69; Ti 4.32 -0.82 9.69; Ti -4.35 -0.82 9.70; N -1.46 0.84 10.92; N 1.43 0.85 10.93; N -0.02 -1.66 10.93; Al 5.72 1.65 -9.59; Ti 5.76 1.68 9.69; N 2.88 -1.66 10.93; N -0.01 3.34 10.93; N -2.90 -1.66 10.93; N 4.32 0.84 10.92; N 1.43 -4.16 10.92; N 2.87 3.34 10.93; N -1.46 -4.15 10.93; N -4.35 0.85 10.93; Sc 7.21 -0.83 -9.40; Ti -0.02 0.01 -11.89; Al -7.24 -0.77 -9.59; N 8.65 0.01 8.41; Ti 7.21 -0.82 9.70; Ti -7.24 -0.82 9.69; Ti 1.43 2.51 -11.83; Ti -1.46 -2.49 -11.83; Ti 2.88 0.01 -11.89; Ti 1.43 -2.50 -11.89; Ti -1.46 2.50 -11.89; Ti -2.90 0.01 -11.89; N 5.75 -1.66 10.93; Ti 4.32 -2.49 -11.83; Ti 4.32 2.50 -11.89; Ti -0.01 -4.99 -11.89; Ti 5.76 0.01 -11.89; Ti -5.80 0.01 -11.89"}, "run_times": ["relaxations with the learned potential PET-MAD, which propose the guest's sites, 3 runs (108 to 156 atoms): 85 to 102 s each on 16 vCPUs (AMD EPYC, Intel Xeon).", "r²SCAN relaxation, 6 runs (108 to 156 atoms): 73 to 338 s each on 8 vCPUs (AMD EPYC, Intel Xeon).", "r²SCAN single point, with a search for lower electronic states, in the DFT code, 2 runs (108 atoms): 355 to 1,145 s each on 8 vCPUs (AMD EPYC, Intel Xeon).", "PBEsol stresses of the perfect crystal, for its lattice, in the DFT code (4 atoms): 5 s on 16 vCPUs (AMD EPYC).", "PBEsol single point, with a search for lower electronic states, in the DFT code, 2 runs (108 atoms): 137 to 152 s each on 8 vCPUs (AMD EPYC, Intel Xeon).", "RPBE stresses of the perfect crystal, for its lattice, in the DFT code (4 atoms): 5 s on 16 vCPUs (AMD EPYC).", "RPBE single point, with a search for lower electronic states, in the DFT code, 2 runs (108 atoms): 129 to 166 s each on 8 vCPUs (AMD EPYC).", "r²SCAN single point, with a search for lower electronic states, in the DFT code, 2 runs (156 atoms): 36 to 145 s each on one H200.", "r²SCAN single point, with a search for lower electronic states, in the DFT code, 2 runs (156 atoms): 636 to 653 s each on 16 vCPUs (AMD EPYC, Intel Xeon).", "PBEsol single point, with a search for lower electronic states, in the DFT code (156 atoms): 398 s on 16 vCPUs (Intel Xeon).", "PBEsol single point, with a search for lower electronic states, in the DFT code, 2 runs (156 atoms): 19 to 53 s each on one H200.", "RPBE single point, with a search for lower electronic states, in the DFT code (156 atoms): 539 s on 16 vCPUs (Intel Xeon).", "RPBE single point, with a search for lower electronic states, in the DFT code, 2 runs (156 atoms): 28 to 59 s each on one H200.", "r²SCAN relaxation (156 atoms): 30 s on one H200.", "r²SCAN relaxation, 3 runs (156 atoms): 377 to 1,161 s each on 16 vCPUs (AMD EPYC, Intel Xeon).", "r²SCAN single point, with a search for lower electronic states, in the DFT code, 2 runs (156 atoms): 105 to 121 s each on one H100.", "PBEsol single point, with a search for lower electronic states, in the DFT code (156 atoms): 75 s on one H100.", "RPBE single point, with a search for lower electronic states, in the DFT code (156 atoms): 82 s on one H100."]}